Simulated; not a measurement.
{"formula": "Mg3Zn2", "space_group": "P4_2/mnm", "property": "orbital make-up of the electronic states", "method": {"name": "r²SCAN, with Löwdin's projections of the states", "program": "our DFT code", "known_error": "In our tests on 61 crystals, our DFT code and VASP agreed within 0.05 eV on a centre and 1 point on a share nine times in ten, but another choice of orbitals often changes a share by 10 to 60% of itself, and typically moves a centre by 0.1 eV, or by 0.3 for an early metal's d and 0.7 for a metal's p."}, "notes": ["Our DFT code projects the states on free atoms' orbitals, made orthogonal by Löwdin's method, and our own script averages over energy, so counts and shares are approximate.", "A shell's centre is the mean energy of the middle 80% of its filled states, over all its element's atoms, and its marks are the means around their 10% and 90% points. Its count includes its share of the bonds, so a formally empty shell has one too.", "In our tests against measurement (in arXiv:1505.05245 and arXiv:2007.11150), r²SCAN put the d states of Zn and Cd 1.6 to 3.2 eV too high.", "Energies are from the Fermi level, and states are counted down to −17 eV. A shell may have gaps between its marks, so its centre is a mean and needn't be a level. Weight in a distant band can pull a mark far out, and the centre too.", "Densities of states are of both spins, and are converged to about 5%, except beside narrow peaks and in dips. Those at the Fermi level are averaged over about 0.1 eV, so beside a steep edge they take in its tail."], "caution": "Some of these results are doubtful; see the notes after them.", "structure": {"cell": {"a": 7.459, "c": 6.713}, "sites": [["Mg", "4d", 0, 0.5, 0.25], ["Mg", "4f", 0.1457, 0.1457, 0], ["Mg", "4g", 0.2893, 0.7107, 0], ["Zn", "8j", 0.3791, 0.3791, 0.1908]], "relaxed_in": "r²SCAN", "starting_structure": "a guess, made by putting other elements into another crystal's structure, and relaxing or resizing it with learned potentials"}, "values": {"filled_shells": {"Zn 3d": {"electrons_per_atom": 10.0, "centre_eV": -7.74, "lower_mark_eV": -8.1, "upper_mark_eV": -7.4}}, "states_at_the_fermi_level_per_eV_per_atom": 0.34, "mean_states_per_eV_per_atom_in_ranges_from_the_fermi_level": {"−1.5 to 0 eV": 0.32, "−0.3 to 0 eV": 0.29, "0 to 0.3 eV": 0.32, "0 to 1.5 eV": 0.33}, "shares_at_the_fermi_level_percent": {"Zn 3d": 1, "the rest": 99}, "states_at_the_fermi_level_per_eV_per_atom_of_its_element": {"Zn 3d": 0.005}}, "ground_state": {"method": "r²SCAN", "program": "our DFT code", "energy_above_hull_meV_per_atom": 3, "magnetic_order": "none"}, "notes_on_the_results": {"notes": ["Within 1.5 eV of the Fermi level the density of states, per eV and atom and averaged over about 0.1 eV, is highest (0.36) at +0.45 eV. Within 1.5 eV of the Fermi level it is lowest (0.28) at −0.15 eV.", "The rest of the states lies in shells that aren't named, such as most elements' outer s, or in no orbital, as between the atoms. At the Fermi level it is so large that the named shells are a poor description. Most metals' empty p shells aren't projected on, so their neighbours' counts and shares take in part of that weight.", "The remaining notes are on the crystal's structure and ground state.", "Learned potentials relaxed some other structures of this formula and put them higher, and DFT didn't calculate them, so one may still be lower."]}, "run_times": {"this_property": ["Our DFT code, r²SCAN single point with density of states (20 atoms, 150 k-points, 810-point k-mesh for the density of states): 29 s on 16 vCPUs (AMD EPYC)."]}}